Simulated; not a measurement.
{"series": "A free film of β (C2/m) Ga2O3 with (100) faces, 6 layers of cations thick, in a 2×1 cell, at its crystal's own lattice, bare, doped with 1 × (a dopant's neutral group) in the cell", "what_changes": "the dopant", "about": "These values are gathered from the members' own records, and the series may have further members that aren't given here. A pair of members is compared in the methods that have both. The methods disagree on it if two put it in opposite orders, each by more than any stated margin, and it's otherwise too close to tell if one is within that margin. Signs are counted likewise. A percentage is null where the mean size is within the margin. Agreement between methods doesn't show that they're right.", "quantities": [{"quantity": "the segregation energy from the middle to the top layer, in eV for each atom of the first-named dopant", "methods_and_checks": ["Single points, in VASP unless another code is named, on r²SCAN+rVV10 structures that the learned potential PET-MAD searched, at 0 K with static nuclei. One-shot HSE06 is HSE06's energy and levels on r²SCAN+rVV10's orbitals, without self-consistency. Each member is in the lowest form that was found to keep its phase and its dopants' depth, and their sites in those needn't be alike. r²SCAN+rVV10's segregation energies, against 4 estimated from annealed surfaces (Y in ZrO2 and Al2O3, Ca in MgO and Mg in Al2O3): 143% off on average (our mark is 50%), and 3 are too large in size; 4 of 4 have the right sign. This missed our marks. Their trends across dopants, and the solution energies, are unchecked. A search with twice the effort, from another seed, found a lower form, by over 0.05 eV a cell, in 3 of 35 of the dopants' depths that keep their phase. The largest gain was 1.05 eV a cell, or 70% of their mean solution energy."], "members": [{"member": "2 N for O and 1 O vacancy", "note": "Its record lists doubts.", "r²SCAN+rVV10": -0.033, "r²SCAN": 0.028, "PBEsol": 0.053, "LDA": -0.055, "one-shot HSE06": 0.045}, {"member": "1 Mg for Ga and 1 interstitial H", "r²SCAN+rVV10": -0.455, "r²SCAN": -0.407, "PBEsol": -0.353, "LDA": -0.406, "one-shot HSE06": -0.463}, {"member": "2 Mg for Ga and 1 O vacancy", "r²SCAN+rVV10": -0.376, "r²SCAN": -0.302, "PBEsol": -0.273, "LDA": -0.35, "one-shot HSE06": -0.291}, {"member": "2 Zn for Ga and 1 O vacancy", "r²SCAN+rVV10": -0.477, "r²SCAN": -0.426, "PBEsol": -0.403, "LDA": -0.455, "one-shot HSE06": -0.431}, {"member": "1 Al for Ga", "r²SCAN+rVV10": 0.168, "r²SCAN": 0.179, "PBEsol": 0.286, "LDA": 0.284, "one-shot HSE06": 0.227}, {"member": "1 In for Ga", "r²SCAN+rVV10": -0.415, "r²SCAN": -0.395, "PBEsol": -0.378, "LDA": -0.421, "one-shot HSE06": -0.387}, {"member": "1 Sc for Ga", "r²SCAN+rVV10": -0.231, "r²SCAN": -0.2, "PBEsol": -0.17, "LDA": -0.207, "one-shot HSE06": -0.158}, {"member": "1 Si for Ga and 1 N for O", "r²SCAN+rVV10": 0.139, "r²SCAN": 0.152, "PBEsol": 0.167, "LDA": 0.117, "one-shot HSE06": 0.178}, {"member": "1 Sn for Ga and 1 N for O", "r²SCAN+rVV10": 0.055, "r²SCAN": 0.085, "PBEsol": 0.118, "LDA": 0.024, "one-shot HSE06": 0.169}], "agreement": {"margin": 0.03, "all methods": {"on_each_member's_sign": {"agree": 7, "disagree": 1, "too_close_to_tell": 1}, "on_each_pair's_order": {"agree": 31, "disagree": 1, "too_close_to_tell": 4}}, "r²SCAN against r²SCAN+rVV10": {"on_each_member's_sign": {"agree": 8, "disagree": 0, "too_close_to_tell": 1}, "on_each_pair's_order": {"agree": 33, "disagree": 0, "too_close_to_tell": 3}, "mean_difference": 0.0377, "mean_absolute_difference_as_percent_of_the_mean_size": 14.4, "mean_absolute_difference_in_changes_between_members_as_percent_of_their_mean_size": 8.4}, "PBEsol against r²SCAN+rVV10": {"on_each_member's_sign": {"agree": 8, "disagree": 1}, "on_each_pair's_order": {"agree": 32, "disagree": 0, "too_close_to_tell": 4}, "mean_difference": 0.0747, "mean_absolute_difference_as_percent_of_the_mean_size": 28.6, "mean_absolute_difference_in_changes_between_members_as_percent_of_their_mean_size": 11.7}, "LDA against r²SCAN+rVV10": {"on_each_member's_sign": {"agree": 8, "disagree": 0, "too_close_to_tell": 1}, "on_each_pair's_order": {"agree": 33, "disagree": 0, "too_close_to_tell": 3}, "mean_difference": 0.0173, "mean_absolute_difference_as_percent_of_the_mean_size": 13.5, "mean_absolute_difference_in_changes_between_members_as_percent_of_their_mean_size": 16.4}, "one-shot HSE06 against r²SCAN+rVV10": {"on_each_member's_sign": {"agree": 8, "disagree": 1}, "on_each_pair's_order": {"agree": 33, "disagree": 0, "too_close_to_tell": 3}, "mean_difference": 0.0571, "mean_absolute_difference_as_percent_of_the_mean_size": 22.6, "mean_absolute_difference_in_changes_between_members_as_percent_of_their_mean_size": 13.5}}}, {"quantity": "the segregation energy from the middle to the second layer, in eV for each atom of the first-named dopant", "methods_and_checks": ["Single points, in VASP unless another code is named, on r²SCAN+rVV10 structures that the learned potential PET-MAD searched, at 0 K with static nuclei. One-shot HSE06 is HSE06's energy and levels on r²SCAN+rVV10's orbitals, without self-consistency. Each member is in the lowest form that was found to keep its phase and its dopants' depth, and their sites in those needn't be alike. r²SCAN+rVV10's segregation energies, against 4 estimated from annealed surfaces (Y in ZrO2 and Al2O3, Ca in MgO and Mg in Al2O3): 143% off on average (our mark is 50%), and 3 are too large in size; 4 of 4 have the right sign. This missed our marks. Their trends across dopants, and the solution energies, are unchecked. A search with twice the effort, from another seed, found a lower form, by over 0.05 eV a cell, in 3 of 35 of the dopants' depths that keep their phase. The largest gain was 1.05 eV a cell, or 70% of their mean solution energy."], "members": [{"member": "2 N for O and 1 O vacancy", "note": "Its record lists doubts.", "r²SCAN+rVV10": 0.37, "r²SCAN": 0.379, "PBEsol": 0.31, "LDA": 0.279, "one-shot HSE06": 0.337}, {"member": "1 Mg for Ga and 1 interstitial H", "r²SCAN+rVV10": -0.028, "r²SCAN": -0.025, "PBEsol": -0.03, "LDA": -0.029, "one-shot HSE06": -0.029}, {"member": "2 Mg for Ga and 1 O vacancy", "r²SCAN+rVV10": -0.111, "r²SCAN": -0.113, "PBEsol": -0.11, "LDA": -0.102, "one-shot HSE06": -0.116}, {"member": "2 Zn for Ga and 1 O vacancy", "r²SCAN+rVV10": -0.042, "r²SCAN": -0.042, "PBEsol": -0.042, "LDA": -0.032, "one-shot HSE06": -0.043}, {"member": "1 Al for Ga", "r²SCAN+rVV10": 0.006, "r²SCAN": 0.0, "PBEsol": 0.126, "LDA": 0.135, "one-shot HSE06": 0.044}, {"member": "1 In for Ga", "r²SCAN+rVV10": -0.065, "r²SCAN": -0.066, "PBEsol": -0.063, "LDA": -0.063, "one-shot HSE06": -0.069}, {"member": "1 Sc for Ga", "r²SCAN+rVV10": -0.059, "r²SCAN": -0.063, "PBEsol": -0.058, "LDA": -0.052, "one-shot HSE06": -0.066}, {"member": "1 Si for Ga and 1 N for O", "r²SCAN+rVV10": -0.144, "r²SCAN": -0.145, "PBEsol": -0.133, "LDA": -0.142, "one-shot HSE06": -0.139}, {"member": "1 Sn for Ga and 1 N for O", "r²SCAN+rVV10": -0.088, "r²SCAN": -0.092, "PBEsol": -0.087, "LDA": -0.091, "one-shot HSE06": -0.098}], "agreement": {"margin": 0.03, "all methods": {"on_each_member's_sign": {"agree": 7, "disagree": 0, "too_close_to_tell": 2}, "on_each_pair's_order": {"agree": 26, "disagree": 0, "too_close_to_tell": 10}}, "r²SCAN against r²SCAN+rVV10": {"on_each_member's_sign": {"agree": 7, "disagree": 0, "too_close_to_tell": 2}, "on_each_pair's_order": {"agree": 28, "disagree": 0, "too_close_to_tell": 8}, "mean_difference": -0.000667, "mean_absolute_difference_as_percent_of_the_mean_size": 3.3, "mean_absolute_difference_in_changes_between_members_as_percent_of_their_mean_size": 3.5}, "PBEsol against r²SCAN+rVV10": {"on_each_member's_sign": {"agree": 7, "disagree": 0, "too_close_to_tell": 2}, "on_each_pair's_order": {"agree": 27, "disagree": 0, "too_close_to_tell": 9}, "mean_difference": 0.00822, "mean_absolute_difference_as_percent_of_the_mean_size": 21.7, "mean_absolute_difference_in_changes_between_members_as_percent_of_their_mean_size": 29.9}, "LDA against r²SCAN+rVV10": {"on_each_member's_sign": {"agree": 7, "disagree": 0, "too_close_to_tell": 2}, "on_each_pair's_order": {"agree": 28, "disagree": 0, "too_close_to_tell": 8}, "mean_difference": 0.00711, "mean_absolute_difference_as_percent_of_the_mean_size": 27.8, "mean_absolute_difference_in_changes_between_members_as_percent_of_their_mean_size": 37.0}, "one-shot HSE06 against r²SCAN+rVV10": {"on_each_member's_sign": {"agree": 7, "disagree": 0, "too_close_to_tell": 2}, "on_each_pair's_order": {"agree": 28, "disagree": 0, "too_close_to_tell": 8}, "mean_difference": -0.002, "mean_absolute_difference_as_percent_of_the_mean_size": 11.4, "mean_absolute_difference_in_changes_between_members_as_percent_of_their_mean_size": 13.5}}}, {"quantity": "the segregation energy from the second to the top layer, in eV for each atom of the first-named dopant", "methods_and_checks": ["Single points, in VASP unless another code is named, on r²SCAN+rVV10 structures that the learned potential PET-MAD searched, at 0 K with static nuclei. One-shot HSE06 is HSE06's energy and levels on r²SCAN+rVV10's orbitals, without self-consistency. Each member is in the lowest form that was found to keep its phase and its dopants' depth, and their sites in those needn't be alike. r²SCAN+rVV10's segregation energies, against 4 estimated from annealed surfaces (Y in ZrO2 and Al2O3, Ca in MgO and Mg in Al2O3): 143% off on average (our mark is 50%), and 3 are too large in size; 4 of 4 have the right sign. This missed our marks. Their trends across dopants, and the solution energies, are unchecked. A search with twice the effort, from another seed, found a lower form, by over 0.05 eV a cell, in 3 of 35 of the dopants' depths that keep their phase. The largest gain was 1.05 eV a cell, or 70% of their mean solution energy."], "members": [{"member": "2 N for O and 1 O vacancy", "note": "Its record lists doubts.", "r²SCAN+rVV10": -0.403, "r²SCAN": -0.351, "PBEsol": -0.257, "LDA": -0.334, "one-shot HSE06": -0.293}, {"member": "1 Mg for Ga and 1 interstitial H", "r²SCAN+rVV10": -0.428, "r²SCAN": -0.382, "PBEsol": -0.323, "LDA": -0.377, "one-shot HSE06": -0.435}, {"member": "2 Mg for Ga and 1 O vacancy", "r²SCAN+rVV10": -0.265, "r²SCAN": -0.189, "PBEsol": -0.164, "LDA": -0.248, "one-shot HSE06": -0.175}, {"member": "2 Zn for Ga and 1 O vacancy", "r²SCAN+rVV10": -0.436, "r²SCAN": -0.384, "PBEsol": -0.361, "LDA": -0.423, "one-shot HSE06": -0.388}, {"member": "1 Al for Ga", "r²SCAN+rVV10": 0.161, "r²SCAN": 0.179, "PBEsol": 0.16, "LDA": 0.149, "one-shot HSE06": 0.183}, {"member": "1 In for Ga", "r²SCAN+rVV10": -0.35, "r²SCAN": -0.329, "PBEsol": -0.315, "LDA": -0.358, "one-shot HSE06": -0.318}, {"member": "1 Sc for Ga", "r²SCAN+rVV10": -0.172, "r²SCAN": -0.137, "PBEsol": -0.112, "LDA": -0.155, "one-shot HSE06": -0.093}, {"member": "1 Si for Ga and 1 N for O", "r²SCAN+rVV10": 0.283, "r²SCAN": 0.298, "PBEsol": 0.3, "LDA": 0.259, "one-shot HSE06": 0.317}, {"member": "1 Sn for Ga and 1 N for O", "r²SCAN+rVV10": 0.143, "r²SCAN": 0.177, "PBEsol": 0.205, "LDA": 0.115, "one-shot HSE06": 0.267}], "agreement": {"margin": 0.03, "all methods": {"on_each_member's_sign": {"agree": 9, "disagree": 0}, "on_each_pair's_order": {"agree": 31, "disagree": 3, "too_close_to_tell": 2}}, "r²SCAN against r²SCAN+rVV10": {"on_each_member's_sign": {"agree": 9, "disagree": 0}, "on_each_pair's_order": {"agree": 32, "disagree": 0, "too_close_to_tell": 4}, "mean_difference": 0.0388, "mean_absolute_difference_as_percent_of_the_mean_size": 13.2, "mean_absolute_difference_in_changes_between_members_as_percent_of_their_mean_size": 7.1}, "PBEsol against r²SCAN+rVV10": {"on_each_member's_sign": {"agree": 9, "disagree": 0}, "on_each_pair's_order": {"agree": 31, "disagree": 1, "too_close_to_tell": 4}, "mean_difference": 0.0667, "mean_absolute_difference_as_percent_of_the_mean_size": 22.8, "mean_absolute_difference_in_changes_between_members_as_percent_of_their_mean_size": 16.9}, "LDA against r²SCAN+rVV10": {"on_each_member's_sign": {"agree": 9, "disagree": 0}, "on_each_pair's_order": {"agree": 31, "disagree": 0, "too_close_to_tell": 5}, "mean_difference": 0.0106, "mean_absolute_difference_as_percent_of_the_mean_size": 9.0, "mean_absolute_difference_in_changes_between_members_as_percent_of_their_mean_size": 11.8}, "one-shot HSE06 against r²SCAN+rVV10": {"on_each_member's_sign": {"agree": 9, "disagree": 0}, "on_each_pair's_order": {"agree": 32, "disagree": 0, "too_close_to_tell": 4}, "mean_difference": 0.0591, "mean_absolute_difference_as_percent_of_the_mean_size": 20.7, "mean_absolute_difference_in_changes_between_members_as_percent_of_their_mean_size": 16.0}}}, {"quantity": "the change in the top's vacuum level over the bottom's, with the dopants in the top layer, in eV", "methods_and_checks": ["Single points, in VASP unless another code is named, on r²SCAN+rVV10 structures that the learned potential PET-MAD searched, at 0 K with static nuclei. One-shot HSE06 is HSE06's energy and levels on r²SCAN+rVV10's orbitals, without self-consistency. Each member is in the lowest form that was found to keep its phase and its dopants' depth, and their sites in those needn't be alike. It hasn't been checked against measurements. A search with twice the effort, from another seed, found a lower form, by over 0.05 eV a cell, in 3 of 35 of the dopants' depths that keep their phase. The largest gain was 1.05 eV a cell, or 70% of their mean solution energy. A doped film often has several nearly tied forms, and which is lowest can change the vacuum's step by 1 eV, or as much as its whole size."], "members": [{"member": "2 N for O and 1 O vacancy", "note": "Its record lists doubts.", "r²SCAN+rVV10": 0.77, "r²SCAN": 0.77, "PBEsol": 0.62, "LDA": 0.61}, {"member": "1 Mg for Ga and 1 interstitial H", "r²SCAN+rVV10": -1.1, "r²SCAN": -1.1, "PBEsol": -1.13, "LDA": -1.15}, {"member": "2 Mg for Ga and 1 O vacancy", "r²SCAN+rVV10": -0.24, "r²SCAN": -0.24, "PBEsol": -0.31, "LDA": -0.31}, {"member": "2 Zn for Ga and 1 O vacancy", "r²SCAN+rVV10": -0.26, "r²SCAN": -0.26, "PBEsol": -0.28, "LDA": -0.27}, {"member": "1 Al for Ga", "r²SCAN+rVV10": -0.05, "r²SCAN": -0.05, "PBEsol": -0.05, "LDA": -0.05}, {"member": "1 In for Ga", "r²SCAN+rVV10": -0.27, "r²SCAN": -0.27, "PBEsol": -0.26, "LDA": -0.25}, {"member": "1 Sc for Ga", "r²SCAN+rVV10": -0.31, "r²SCAN": -0.31, "PBEsol": -0.31, "LDA": -0.3}, {"member": "1 Si for Ga and 1 N for O", "r²SCAN+rVV10": 0.61, "r²SCAN": 0.61, "PBEsol": 0.55, "LDA": 0.54}, {"member": "1 Sn for Ga and 1 N for O", "r²SCAN+rVV10": 0.1, "r²SCAN": 0.1, "PBEsol": 0.06, "LDA": 0.06}], "agreement": {"margin": 0.05, "all methods": {"on_each_member's_sign": {"agree": 8, "disagree": 0, "too_close_to_tell": 1}, "on_each_pair's_order": {"agree": 30, "disagree": 0, "too_close_to_tell": 6}}, "r²SCAN against r²SCAN+rVV10": {"on_each_member's_sign": {"agree": 8, "disagree": 0, "too_close_to_tell": 1}, "on_each_pair's_order": {"agree": 31, "disagree": 0, "too_close_to_tell": 5}, "mean_difference": 0.0, "mean_absolute_difference_as_percent_of_the_mean_size": 0.0, "mean_absolute_difference_in_changes_between_members_as_percent_of_their_mean_size": 0.0}, "PBEsol against r²SCAN+rVV10": {"on_each_member's_sign": {"agree": 8, "disagree": 0, "too_close_to_tell": 1}, "on_each_pair's_order": {"agree": 30, "disagree": 0, "too_close_to_tell": 6}, "mean_difference": -0.04, "mean_absolute_difference_as_percent_of_the_mean_size": 10.2, "mean_absolute_difference_in_changes_between_members_as_percent_of_their_mean_size": 8.8}, "LDA against r²SCAN+rVV10": {"on_each_member's_sign": {"agree": 8, "disagree": 0, "too_close_to_tell": 1}, "on_each_pair's_order": {"agree": 30, "disagree": 0, "too_close_to_tell": 6}, "mean_difference": -0.0411, "mean_absolute_difference_as_percent_of_the_mean_size": 11.6, "mean_absolute_difference_in_changes_between_members_as_percent_of_their_mean_size": 10.2}}}, {"quantity": "the solution energy in the middle, against the dopants' and the host's own compounds, in eV for each atom of the first-named dopant", "methods_and_checks": ["Single points, in VASP unless another code is named, on r²SCAN+rVV10 structures that the learned potential PET-MAD searched, at 0 K with static nuclei. One-shot HSE06 is HSE06's energy and levels on r²SCAN+rVV10's orbitals, without self-consistency. Each member is in the lowest form that was found to keep its phase and its dopants' depth, and their sites in those needn't be alike. r²SCAN+rVV10's segregation energies, against 4 estimated from annealed surfaces (Y in ZrO2 and Al2O3, Ca in MgO and Mg in Al2O3): 143% off on average (our mark is 50%), and 3 are too large in size; 4 of 4 have the right sign. This missed our marks. Their trends across dopants, and the solution energies, are unchecked. A search with twice the effort, from another seed, found a lower form, by over 0.05 eV a cell, in 3 of 35 of the dopants' depths that keep their phase. The largest gain was 1.05 eV a cell, or 70% of their mean solution energy."], "members": [{"member": "2 Mg for Ga and 1 O vacancy", "r²SCAN+rVV10": 1.072, "r²SCAN": 0.974, "PBEsol": 0.894, "LDA": 0.99, "one-shot HSE06": 0.891}, {"member": "2 Zn for Ga and 1 O vacancy", "r²SCAN+rVV10": 0.909, "r²SCAN": 0.859, "PBEsol": 0.796, "LDA": 0.841, "one-shot HSE06": 0.821}, {"member": "1 Al for Ga", "r²SCAN+rVV10": 0.106, "r²SCAN": 0.078, "PBEsol": 0.053, "LDA": 0.116, "one-shot HSE06": 0.055}, {"member": "1 In for Ga", "r²SCAN+rVV10": 0.361, "r²SCAN": 0.35, "PBEsol": 0.347, "LDA": 0.32, "one-shot HSE06": 0.287}, {"member": "1 Sc for Ga", "r²SCAN+rVV10": 0.336, "r²SCAN": 0.313, "PBEsol": 0.325, "LDA": 0.337, "one-shot HSE06": 0.231}], "agreement": {"margin": 0.03, "all methods": {"on_each_member's_sign": {"agree": 5, "disagree": 0}, "on_each_pair's_order": {"agree": 9, "disagree": 0, "too_close_to_tell": 1}}, "r²SCAN against r²SCAN+rVV10": {"on_each_member's_sign": {"agree": 5, "disagree": 0}, "on_each_pair's_order": {"agree": 9, "disagree": 0, "too_close_to_tell": 1}, "mean_difference": -0.042, "mean_absolute_difference_as_percent_of_the_mean_size": 7.5, "mean_absolute_difference_in_changes_between_members_as_percent_of_their_mean_size": 8.0}, "PBEsol against r²SCAN+rVV10": {"on_each_member's_sign": {"agree": 5, "disagree": 0}, "on_each_pair's_order": {"agree": 9, "disagree": 0, "too_close_to_tell": 1}, "mean_difference": -0.0738, "mean_absolute_difference_as_percent_of_the_mean_size": 13.3, "mean_absolute_difference_in_changes_between_members_as_percent_of_their_mean_size": 17.3}, "LDA against r²SCAN+rVV10": {"on_each_member's_sign": {"agree": 5, "disagree": 0}, "on_each_pair's_order": {"agree": 9, "disagree": 0, "too_close_to_tell": 1}, "mean_difference": -0.036, "mean_absolute_difference_as_percent_of_the_mean_size": 7.3, "mean_absolute_difference_in_changes_between_members_as_percent_of_their_mean_size": 10.1}, "one-shot HSE06 against r²SCAN+rVV10": {"on_each_member's_sign": {"agree": 5, "disagree": 0}, "on_each_pair's_order": {"agree": 9, "disagree": 0, "too_close_to_tell": 1}, "mean_difference": -0.0998, "mean_absolute_difference_as_percent_of_the_mean_size": 17.9, "mean_absolute_difference_in_changes_between_members_as_percent_of_their_mean_size": 11.6}}}, {"quantity": "the solution energy in the top layer, against the dopants' and the host's own compounds, in eV for each atom of the first-named dopant", "methods_and_checks": ["Single points, in VASP unless another code is named, on r²SCAN+rVV10 structures that the learned potential PET-MAD searched, at 0 K with static nuclei. One-shot HSE06 is HSE06's energy and levels on r²SCAN+rVV10's orbitals, without self-consistency. Each member is in the lowest form that was found to keep its phase and its dopants' depth, and their sites in those needn't be alike. r²SCAN+rVV10's segregation energies, against 4 estimated from annealed surfaces (Y in ZrO2 and Al2O3, Ca in MgO and Mg in Al2O3): 143% off on average (our mark is 50%), and 3 are too large in size; 4 of 4 have the right sign. This missed our marks. Their trends across dopants, and the solution energies, are unchecked. A search with twice the effort, from another seed, found a lower form, by over 0.05 eV a cell, in 3 of 35 of the dopants' depths that keep their phase. The largest gain was 1.05 eV a cell, or 70% of their mean solution energy."], "members": [{"member": "2 Mg for Ga and 1 O vacancy", "r²SCAN+rVV10": 0.696, "r²SCAN": 0.672, "PBEsol": 0.62, "LDA": 0.64, "one-shot HSE06": 0.6}, {"member": "2 Zn for Ga and 1 O vacancy", "r²SCAN+rVV10": 0.431, "r²SCAN": 0.433, "PBEsol": 0.393, "LDA": 0.386, "one-shot HSE06": 0.39}, {"member": "1 Al for Ga", "r²SCAN+rVV10": 0.274, "r²SCAN": 0.257, "PBEsol": 0.339, "LDA": 0.4, "one-shot HSE06": 0.282}, {"member": "1 In for Ga", "r²SCAN+rVV10": -0.053, "r²SCAN": -0.045, "PBEsol": -0.031, "LDA": -0.101, "one-shot HSE06": -0.1}, {"member": "1 Sc for Ga", "r²SCAN+rVV10": 0.104, "r²SCAN": 0.113, "PBEsol": 0.155, "LDA": 0.13, "one-shot HSE06": 0.073}], "agreement": {"margin": 0.03, "all methods": {"on_each_member's_sign": {"agree": 5, "disagree": 0}, "on_each_pair's_order": {"agree": 9, "disagree": 0, "too_close_to_tell": 1}}, "r²SCAN against r²SCAN+rVV10": {"on_each_member's_sign": {"agree": 5, "disagree": 0}, "on_each_pair's_order": {"agree": 10, "disagree": 0}, "mean_difference": -0.0044, "mean_absolute_difference_as_percent_of_the_mean_size": 3.9, "mean_absolute_difference_in_changes_between_members_as_percent_of_their_mean_size": 5.0}, "PBEsol against r²SCAN+rVV10": {"on_each_member's_sign": {"agree": 5, "disagree": 0}, "on_each_pair's_order": {"agree": 10, "disagree": 0}, "mean_difference": 0.0048, "mean_absolute_difference_as_percent_of_the_mean_size": 16.2, "mean_absolute_difference_in_changes_between_members_as_percent_of_their_mean_size": 20.3}, "LDA against r²SCAN+rVV10": {"on_each_member's_sign": {"agree": 5, "disagree": 0}, "on_each_pair's_order": {"agree": 9, "disagree": 0, "too_close_to_tell": 1}, "mean_difference": 0.0006, "mean_absolute_difference_as_percent_of_the_mean_size": 19.3, "mean_absolute_difference_in_changes_between_members_as_percent_of_their_mean_size": 24.0}, "one-shot HSE06 against r²SCAN+rVV10": {"on_each_member's_sign": {"agree": 5, "disagree": 0}, "on_each_pair's_order": {"agree": 10, "disagree": 0}, "mean_difference": -0.0414, "mean_absolute_difference_as_percent_of_the_mean_size": 14.3, "mean_absolute_difference_in_changes_between_members_as_percent_of_their_mean_size": 12.3}}}, {"quantity": "the solution energy in the middle, against the dopants' and the host's own compounds and free NH3 and H2O at 0 K, in eV for each atom of the first-named dopant", "methods_and_checks": ["Single points, in VASP unless another code is named, on r²SCAN+rVV10 structures that the learned potential PET-MAD searched, at 0 K with static nuclei. One-shot HSE06 is HSE06's energy and levels on r²SCAN+rVV10's orbitals, without self-consistency. Each member is in the lowest form that was found to keep its phase and its dopants' depth, and their sites in those needn't be alike. r²SCAN+rVV10's segregation energies, against 4 estimated from annealed surfaces (Y in ZrO2 and Al2O3, Ca in MgO and Mg in Al2O3): 143% off on average (our mark is 50%), and 3 are too large in size; 4 of 4 have the right sign. This missed our marks. Their trends across dopants, and the solution energies, are unchecked. A search with twice the effort, from another seed, found a lower form, by over 0.05 eV a cell, in 3 of 35 of the dopants' depths that keep their phase. The largest gain was 1.05 eV a cell, or 70% of their mean solution energy."], "members": [{"member": "1 Si for Ga and 1 N for O", "r²SCAN+rVV10": 2.137, "r²SCAN": 2.211, "PBEsol": 1.905, "LDA": 2.039, "one-shot HSE06": 2.155}, {"member": "1 Sn for Ga and 1 N for O", "r²SCAN+rVV10": 1.956, "r²SCAN": 1.901, "PBEsol": 1.573, "LDA": 1.784, "one-shot HSE06": 1.624}], "agreement": {"margin": 0.03, "all methods": {"on_each_member's_sign": {"agree": 2, "disagree": 0}, "on_each_pair's_order": {"agree": 1, "disagree": 0}}, "r²SCAN against r²SCAN+rVV10": {"on_each_member's_sign": {"agree": 2, "disagree": 0}, "on_each_pair's_order": {"agree": 1, "disagree": 0}, "mean_difference": 0.0095, "mean_absolute_difference_as_percent_of_the_mean_size": 3.2, "mean_absolute_difference_in_changes_between_members_as_percent_of_their_mean_size": 71.3}, "PBEsol against r²SCAN+rVV10": {"on_each_member's_sign": {"agree": 2, "disagree": 0}, "on_each_pair's_order": {"agree": 1, "disagree": 0}, "mean_difference": -0.307, "mean_absolute_difference_as_percent_of_the_mean_size": 15.0, "mean_absolute_difference_in_changes_between_members_as_percent_of_their_mean_size": 83.4}, "LDA against r²SCAN+rVV10": {"on_each_member's_sign": {"agree": 2, "disagree": 0}, "on_each_pair's_order": {"agree": 1, "disagree": 0}, "mean_difference": -0.135, "mean_absolute_difference_as_percent_of_the_mean_size": 6.6, "mean_absolute_difference_in_changes_between_members_as_percent_of_their_mean_size": 40.9}, "one-shot HSE06 against r²SCAN+rVV10": {"on_each_member's_sign": {"agree": 2, "disagree": 0}, "on_each_pair's_order": {"agree": 1, "disagree": 0}, "mean_difference": -0.157, "mean_absolute_difference_as_percent_of_the_mean_size": 8.6, "mean_absolute_difference_in_changes_between_members_as_percent_of_their_mean_size": 193.4}}}, {"quantity": "the solution energy in the top layer, against the dopants' and the host's own compounds and free NH3 and H2O at 0 K, in eV for each atom of the first-named dopant", "methods_and_checks": ["Single points, in VASP unless another code is named, on r²SCAN+rVV10 structures that the learned potential PET-MAD searched, at 0 K with static nuclei. One-shot HSE06 is HSE06's energy and levels on r²SCAN+rVV10's orbitals, without self-consistency. Each member is in the lowest form that was found to keep its phase and its dopants' depth, and their sites in those needn't be alike. r²SCAN+rVV10's segregation energies, against 4 estimated from annealed surfaces (Y in ZrO2 and Al2O3, Ca in MgO and Mg in Al2O3): 143% off on average (our mark is 50%), and 3 are too large in size; 4 of 4 have the right sign. This missed our marks. Their trends across dopants, and the solution energies, are unchecked. A search with twice the effort, from another seed, found a lower form, by over 0.05 eV a cell, in 3 of 35 of the dopants' depths that keep their phase. The largest gain was 1.05 eV a cell, or 70% of their mean solution energy."], "members": [{"member": "1 Si for Ga and 1 N for O", "r²SCAN+rVV10": 2.276, "r²SCAN": 2.364, "PBEsol": 2.072, "LDA": 2.155, "one-shot HSE06": 2.333}, {"member": "1 Sn for Ga and 1 N for O", "r²SCAN+rVV10": 2.011, "r²SCAN": 1.985, "PBEsol": 1.691, "LDA": 1.808, "one-shot HSE06": 1.793}], "agreement": {"margin": 0.03, "all methods": {"on_each_member's_sign": {"agree": 2, "disagree": 0}, "on_each_pair's_order": {"agree": 1, "disagree": 0}}, "r²SCAN against r²SCAN+rVV10": {"on_each_member's_sign": {"agree": 2, "disagree": 0}, "on_each_pair's_order": {"agree": 1, "disagree": 0}, "mean_difference": 0.031, "mean_absolute_difference_as_percent_of_the_mean_size": 2.7, "mean_absolute_difference_in_changes_between_members_as_percent_of_their_mean_size": 43.0}, "PBEsol against r²SCAN+rVV10": {"on_each_member's_sign": {"agree": 2, "disagree": 0}, "on_each_pair's_order": {"agree": 1, "disagree": 0}, "mean_difference": -0.262, "mean_absolute_difference_as_percent_of_the_mean_size": 12.2, "mean_absolute_difference_in_changes_between_members_as_percent_of_their_mean_size": 43.8}, "LDA against r²SCAN+rVV10": {"on_each_member's_sign": {"agree": 2, "disagree": 0}, "on_each_pair's_order": {"agree": 1, "disagree": 0}, "mean_difference": -0.162, "mean_absolute_difference_as_percent_of_the_mean_size": 7.6, "mean_absolute_difference_in_changes_between_members_as_percent_of_their_mean_size": 30.9}, "one-shot HSE06 against r²SCAN+rVV10": {"on_each_member's_sign": {"agree": 2, "disagree": 0}, "on_each_pair's_order": {"agree": 1, "disagree": 0}, "mean_difference": -0.0805, "mean_absolute_difference_as_percent_of_the_mean_size": 6.4, "mean_absolute_difference_in_changes_between_members_as_percent_of_their_mean_size": 103.8}}}]}